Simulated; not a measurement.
{"formula": "Rb2CdGeTe4", "space_group": "I-42m", "property": "Bader charges", "method": {"name": "r²SCAN+rVV10, with Bader's analysis of the density", "program": "our DFT code", "known_error": "In our tests on over 100 crystals, our DFT code's and VASP's mean charges of an element differed by 0.01 e in the median, and by about 0.3 e at most, in perchlorates, where our DFT code's match a calculation with all the electrons."}, "notes": ["A Bader charge is not an oxidation state: in a salt it's usually smaller, and in an alloy it also counts how the atoms share the space.", "Our own script averages the atoms' charges, and gives any maximum of the density on a bond between two like atoms of a non-metal or metalloid to those atoms.", "The values leave out spin–orbit coupling.", "The remaining notes are on the crystal's structure and ground state.", "Without spin–orbit coupling, a narrow gap in r²SCAN+rVV10 of a compound of Sb, Te, Hg or Tl can be too wide as well as too narrow.", "With spin–orbit coupling a gap in r²SCAN+rVV10 is usually too narrow, so it needn't be nearer the real one than the gap without."], "structure": {"cell": {"a": 8.752, "c": 7.271}, "sites": [["Rb", "4c", 0, 0.5, 0], ["Cd", "2a", 0, 0, 0], ["Ge", "2b", 0, 0, 0.5], ["Te", "8i", 0.1655, 0.1655, 0.2755]], "relaxed_in": "r²SCAN+rVV10", "starting_structure": "a calculated one, made by putting other elements into a structure from the Materials Project or the Crystallography Open Database and relaxing it with the learned potential PET-OMat"}, "values": {"mean_charges_e": {"Rb": 0.78, "Cd": 0.6, "Ge": 0.47, "Te": -0.66}, "mean_basin_volumes_Å3": {"Rb": 27.2, "Cd": 23.5, "Ge": 19.9, "Te": 45.2}}, "ground_state": {"method": "r²SCAN+rVV10", "program": "our DFT code", "energy_above_hull_meV_per_atom": 0, "magnetic_order": "none"}, "run_times": {"this_property": ["Our DFT code, r²SCAN+rVV10 single point with Bader charges (8 atoms, 144 k-points): 59 s on 4 vCPUs (Intel Xeon)."]}}